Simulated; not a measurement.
{"formula": "Ba14Ir3Au6", "space_group": "P3m1", "property": "Mössbauer parameters", "of": {"nucleus": "197Au"}, "method": {"name": "r²SCAN", "program": "dft", "known_error": "Those of linear gold(I) were 11 to 38% too small, and those of square-planar gold(III) up to 1.9 mm/s off, most of all where the measured one is near zero."}, "notes": ["Spin–orbit coupling is left out, which can move the gradients at and beside Ir and Au. In our tests it moved some heavy elements' by next to nothing, and Bi's in Bi₂Se₃ by over half.", "Where the asymmetry is near 1, the signs and Vzz's axis say little.", "The line was fitted to shifts from −1.47 to +2.45 mm/s, so one outside that range may be further off."], "values": {"sites": {"Au1": {"isomer_shift_mm_per_s": null, "quadrupole_splitting_mm_per_s": 1.34, "Vzz_1e21_V_per_m2": 11.8, "asymmetry": 0.66, "Vzz_axis": "at 45° to its shortest bond (to Ba)"}, "Au2": {"isomer_shift_mm_per_s": null, "quadrupole_splitting_mm_per_s": 1.16, "Vzz_1e21_V_per_m2": 9.62, "asymmetry": 0.94, "Vzz_axis": "at right angles to c"}}}, "structure": {"cell": {"a": 11.382, "c": 7.927}, "sites": [["Ba", "1a", 0, 0, 0], ["Ba", "1b", "1/3", "2/3", 0.4895], ["Ba", "3d", 0.1223, 0.8777, 0.5524], ["Ba", "3d", 0.2106, 0.7894, 0.0398], ["Ba", "3d", 0.5439, 0.4561, 0.701], ["Ba", "3d", 0.7935, 0.2065, 0.2374], ["Ir", "1a", 0, 0, 0.3579], ["Ir", "1b", "1/3", "2/3", 0.8482], ["Ir", "1c", "2/3", "1/3", 0.4662], ["Au", "3d", 0.4783, 0.5217, 0.3082], ["Au", "3d", 0.8535, 0.1465, 0.8213]], "relaxed_in": "r²SCAN", "starting_structure": "a calculated one from the Alexandria database"}, "ground_state": {"method": "r²SCAN", "program": "dft", "energy_above_hull_meV_per_atom": null, "magnetic_order": "none"}, "notes_on_the_results": {"notes": ["The parameters are for atoms at rest. Velocities are for the γ ray of 77.3 keV. The splitting has the sign of eQVzz, for the ground level's tabulated quadrupole moment Q of +547 mb (Stone, IAEA, INDC(NDS)-0833, 2021). A site's number counts its element's sites in the structure's order.", "At Au1 the isomer shift comes out as +7.74 mm/s.", "At Au2 the isomer shift comes out as +7.58 mm/s.", "By Löwdin's projections in the DFT code, Au1's d orbitals hold 9.72 electrons, and dxy + dx²−y² − (dxz + dyz)/2 − dz² is +0.01, with z along the axis of Vzz; Au2's d orbitals hold 9.73 electrons, and dxy + dx²−y² − (dxz + dyz)/2 − dz² is +0.01, with z along the axis of Vzz. These counts move charge from anions to cations, so they compare only between sites with like neighbours, and to about 0.03 electron. A positive imbalance makes Vzz more positive, but uneven p orbitals, which aren't counted, often outweigh it.", "The isomer shift is against a source in Pt, from the density at the nucleus by a straight line that is fitted to the measured shifts of 12 sites. It misses those by nearly a fifth of their range, so the shift isn't given as a value.", "The remaining notes are on the crystal's structure and ground state.", "We don't give the energy above the hull, which is in doubt."]}, "run_times": {"this_property": ["r²SCAN single point with electric field gradients (23 atoms, 243 k-points): 2.8 min on 4 vCPUs (Intel Xeon).", "r²SCAN single point with electric field gradients on a coarser k-mesh as a check (23 atoms, 144 k-points): 2.4 min on 4 vCPUs (Intel Xeon).", "r²SCAN single point (23 atoms, 144 k-points): 2.3 min on 16 vCPUs (Intel Xeon).", "Together these used 57 vCPU-minutes."]}}